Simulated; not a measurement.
{"formula": "ErCrO4", "space_group": "I4_1/a", "property": "lattice thermal conductivity", "of": {"temperature_K": 600}, "method": {"name": "the phonons' Boltzmann equation with three-phonon, four-phonon and isotope scattering but none by spins, and wave-like tunnelling between branches, on forces from r²SCAN+U", "program": "Our DFT code, phono3py 4.13 and FourPhonon 1.3, with our own scripts for the force constants", "known_error": "Our test against measurement left out runs that failed such a check."}, "notes": ["The crystal is taken as perfectly ordered, and any mixing of its elements on one kind of site, as in a solid solution, would usually lower the conductivity, and greatly if their masses differ widely.", "The forces are those of the antiferromagnetic state that was calculated, at 0 K. Heat that the spins carry is left out, and so is their scattering of phonons. That scattering would lower the lattice's part, above all where the spins are disordered. In our test at 300 K, MnF₂, MnO and MnTe, and NiO and Fe₂O₃ with a U, came out at 0.7 to 1.4 times their measured conductivities, but Cr₂O₃ at 3.4 times.", "The 4f levels of Er, which scatter phonons and hold heat in a real crystal, are left out.", "Wavevectors q are in the reciprocal axes of the conventional cell.", "Our tests of these vibrations against measurement had no crystal with a partly filled 4f shell in the core.", "The remaining notes are on the crystal's structure and ground state.", "A real form can lie above another if it is made at high pressure or temperature. DFT can also misrank two forms, as r²SCAN puts rutile above anatase, and hcp Co above bcc.", "Er is calculated as trivalent, with its 4f electrons held in the core, so their moment and levels are left out. Its PAW file is pslibrary's, regenerated with an added f projector that was set by agreement with VASP.", "r²SCAN+U can choose the wrong magnetic order, or give one to a crystal that really has none."], "caution": "Some of these results are doubtful; see the notes after them.", "values": {"conductivity_W_per_m_K": null}, "structure": {"origin_choice": 2, "cell": {"a": 4.963, "c": 11.11}, "sites": [["Er", "4a", 0, 0.25, 0.125], ["Cr", "4b", 0, 0.25, 0.625], ["O", "16f", 0.1458, 0.0085, 0.297]], "relaxed_in": "r²SCAN+U (U = 1 eV on Cr)", "starting_structure": "a calculated one from the Materials Project"}, "ground_state": {"method": "r²SCAN+U", "program": "our DFT code", "energy_above_hull_meV_per_atom": 10, "magnetic_order_without_4f_moments": "antiferromagnetic", "kind_of_order_is_decided_in_this_method": false}, "notes_on_the_results": {"notes": ["The conductivity isn't settled, since the fitted force constants miss the harmonic forces by 5.6%, where the limit is 5%. That is a failure of the fit, which in a magnet or a metal can come of the electrons changing their state as the atoms move.", "The solution itself came to 3.47 W/(m K), as a mean over directions. That and the figures below may be far off, and count as no values. The force constants were fitted to the forces in 118 randomly displaced supercells, with Born charges found by perturbation theory in our DFT code with PBEsol+U, on the crystal as relaxed in that, with a U of 2.8 eV on Cr.", "By direction, the solution came to 3.75 W/(m K) in the plane of a and b, and 2.91 along c.", "The heat capacity is 3.33 MJ/(m³ K). In displacements as large as classical thermal motion's, the cubic forces are 21% of the harmonic ones. The strongest bonds set that figure, which says little of a loosely held atom. Over all the modes, most of which carry little heat, the phonons' widths are on average 3.5% of their frequencies. Four-phonon collisions make 6% of the scattering of those that carry the heat.", "Half of the heat is carried by phonons below 63 cm⁻¹, and nine tenths below 335, in a spectrum that reaches 899 and whose widest gap runs from 510 to 677. Half is carried by free paths of over 15 nm, in modes that hold 0.79% of the heat capacity. Half is carried by phonons that are faster than 2.9 km/s, and half by those that live longer than 4.7 ps. These medians follow whichever modes still carry the heat, so more scattering can raise them.", "By frequency, in steps of 100 cm⁻¹ from zero, the shares of the heat are 70, 12, 7, 3, 2, 0, 0 and 3%, with 2% above 800. By branch, counted from the lowest at each wavevector, the first 6 carry 25, 25, 21, 2, 2 and 3%, and the other 30 together 22%.", "These are the 8 modes with the largest shares of the heat on this mesh of 810 wavevectors, each with its number of equivalent wavevectors, its frequency, speed and lifetime, and their joint share: branch 3 at q = (1/9, 0, 0), ×4, 48 cm⁻¹, 6.3 km/s, 16 ps, 6.3%; branch 2 at q = (1/9, 0, 0), ×4, 24 cm⁻¹, 4.0 km/s, 33 ps, 5.4%; branch 1 at q = (1/9, 0, 1/5), ×8, 28 cm⁻¹, 3.0 km/s, 23 ps, 3.5%; branch 2 at q = (1/9, 0, 1/5), ×8, 33 cm⁻¹, 3.4 km/s, 19 ps, 3.4%; branch 3 at q = (1/9, 0, 1/5), ×8, 57 cm⁻¹, 5.7 km/s, 6.1 ps, 3.2%; branch 3 at q = (0, 0, 1/5), ×2, 35 cm⁻¹, 5.7 km/s, 24 ps, 2.9%; branch 1 at q = (1/9, 1/9, 0), ×4, 31 cm⁻¹, 3.6 km/s, 21 ps, 2.4%; branch 1 at q = (1/9, 1/9, 1/5), ×8, 35 cm⁻¹, 3.0 km/s, 14 ps, 1.9%. The modes nearest Γ also stand for the longer waves that the mesh misses, so their shares, and those of the lowest frequencies, depend on the mesh.", "It would be 6% higher without four-phonon scattering, the same with one isotope of each element, and the same by relaxation times, which treat every collision as resisting the flow. Tunnelling between modes gives 15% of it, or 0.51 W/(m K), which is left out of the shares of the heat above. Our own correction for the longest sound waves, which phono3py's mesh samples poorly, gives 12% of the conductivity. In grains of 100 nm, whose walls scatter every phonon, it is 2.79 W/(m K), or 80% as much. That includes 0.51 W/(m K) of tunnelling, which was calculated again with the walls' scattering added to the modes' widths. Of the heat in those grains, tunnelling aside, half is carried below 77 cm⁻¹ and nine tenths below 410, and the lowest three branches carry 63%. With tunnelling, the conductivity within such a grain is 3.00 W/(m K) along a, 3.00 along b and 2.37 along c. Tunnelling isn't calculated again for the mean values without four-phonon scattering and with one isotope of each element, but is held at 0.51 W/(m K).", "By the fitted force constants, the lowest optical mode at Γ is 117 cm⁻¹, moving the atoms mostly perpendicular to c, with 93% of its kinetic energy on Er; and the lowest mode of the waves that double the cell, at the zone-boundary point q = (0, 0, 1), is 74 cm⁻¹, moving the atoms mostly perpendicular to c, with 74% of its kinetic energy on Er, 13% on Cr and 12% on O. A mode can be low because its atoms are heavy, so these shares needn't show which atom is held most loosely.", "A separate calculation of its harmonic spectrum, by frozen waves, found no imaginary mode at its own wavevectors.", "The remaining notes are on the crystal's structure and ground state.", "The crystal lies 10 meV per atom above another structure of this formula, one from the Materials Project in space group I4_1/amd.", "The magnetic order is undecided, since the lowest states are too close to rank with confidence.", "The gap depends on the order: in r²SCAN+U and on the same k-points, another state, with a net moment of 1.0 μB per formula unit, has a gap that is 0.31 eV narrower.", "In our tests on oxides of tetravalent or pentavalent Cr, so narrow a gap in r²SCAN with a U was typically a quarter of HSE06's. So it may be several times too narrow, though the only one that we could set against measurement was too wide."]}, "run_times": {"this_property": ["Drawing of randomly displaced supercells: 2 s on 4 vCPUs (AMD EPYC).", "Our DFT code, r²SCAN+U single point, 122 runs (spin-polarised): from 12 s (36 atoms, 16 k-points) to 2.3 min (60 atoms, 12 k-points) on 16 vCPUs, summing to 89 min.", "Our DFT code, PBEsol+U single point, 5 runs (12 atoms, spin-polarised): from 6 s (36 k-points, light settings) to 47 s (288 k-points) on 4 vCPUs (Intel Xeon), summing to 86 s.", "Our DFT code, PBEsol+U search for the lowest filling of the orbitals, 2 runs (12 atoms, spin-polarised, light settings): 5 s (3×3×3 k-mesh) and 18 s (16 k-points) on 4 vCPUs (Intel Xeon).", "Our DFT code, PBEsol+U relaxation (12 atoms, 128 k-points, spin-polarised, 7 steps): 30 s on 16 vCPUs (AMD EPYC).", "Our DFT code, PBEsol+U single point with band energies (12 atoms, 288 k-points, bands at 143 k-points, spin-polarised): 32 s on 16 vCPUs (Intel Xeon).", "Our DFT code, PBEsol+U single point with band energies, 2 runs (12 atoms, 288 k-points, spin-polarised): 47 s (bands at 15 k-points) and 57 s (bands at 21 k-points) on 4 vCPUs (Intel Xeon).", "Our DFT code, PBEsol+U DFPT permittivity and Born charges with their ground state (12 atoms, 200 k-points, 480-point k-mesh for the field's response in a reduced basis, 800-point k-mesh for the sum of the electric susceptibility, spin-polarised): 6.9 min on 16 vCPUs (Intel Xeon).", "phono3py and FourPhonon, phonon Boltzmann transport with three-phonon scattering and randomly sampled four-phonon processes, after a fit of force constants to given forces (12 atoms, 810 three-phonon q-points): 3.0 min on 16 vCPUs (Intel Xeon).", "Together these used 27 vCPU-hours."]}}